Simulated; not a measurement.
{"formula": "Ga3AlP4", "space_group": "I-42m", "property": "point defect", "of": {"defect": "P on Al's site"}, "method": {"name": "HSE06 supercell at one k-point, with the atoms held where r²SCAN left them after a search in PBEsol, and corrected for its size", "program": "VASP 6.6.1, with our DFT code for the band gap and the permittivities, and pydefect 0.10.1 for the correction", "known_error": "This sort of defect wasn't checked systematically, but donors' levels deeper than 0.1 eV were 0.3 eV from measured ones on average, and anion vacancies' 0.5 eV."}, "notes": ["Only the nearest neighbours are listed, so longer bonds may be left out.", "The remaining notes are on the crystal's structure and ground state.", "The gap in r²SCAN is typically 20 to 30% too narrow, by our tests."], "caution": "Some of these results are doubtful; see the notes after them.", "structure": {"cell": {"a": 5.459, "c": 10.918}, "sites": [["Ga", "2a", 0, 0, 0], ["Ga", "4d", 0, 0.5, 0.25], ["Al", "2b", 0, 0, 0.5], ["P", "8i", 0.2503, 0.2503, 0.375]], "relaxed_in": "r²SCAN", "starting_structure": "a calculated one from the Alexandria database"}, "values": {"host_band_gap_eV": 2.29, "stable_charges": [2, 1, 0, -1], "transition_levels": [{"charges": "+2/+1", "above_valence_band_eV": 1.21, "below_conduction_band_eV": 1.07}, {"charges": "+1/0", "above_valence_band_eV": 1.37, "below_conduction_band_eV": 0.92}, {"charges": "0/-1", "above_valence_band_eV": 2.16, "below_conduction_band_eV": 0.13}]}, "ground_state": {"method": "r²SCAN", "program": "our DFT code", "energy_above_hull_meV_per_atom": 3, "magnetic_order": "none"}, "notes_on_the_results": {"notes": ["Charges from +2 to −4 were calculated, in a supercell of 48 atoms whose images lie 10.2 Å apart. There, at one mean-value k-point, away from Γ, VASP relaxed 26 defect structures with PBEsol, and then, with r²SCAN, the best at each charge that the defect held. A relaxation stops, often at its first step in the second functional, once it is predicted to gain under 4 meV more in the first or 8 meV in the second, and that gain is counted. One that runs out of steps may have up to 50 meV left. The size correction (after Kumagai and Oba) uses a static permittivity of 10.9.", "VASP then ran HSE06 on five of the defect's structures and on the perfect cell, with the atoms held. Those are the states that were stable in r²SCAN or might become so, and the hybrid hasn't tested any other charge. The valence-band top is the perfect cell's highest level, moved by r²SCAN's step from its k-point to the true top, and the gap of 2.3 eV is HSE06's by our DFT code.", "As the Fermi level rises through the gap, the defect's charge goes from +2 to +1, then 0, then −1. (+2/+1) lies 1.21 eV above the valence-band top and 1.07 eV below the conduction-band bottom. (+1/0) lies 1.37 eV above the valence-band top and 0.92 eV below the conduction-band bottom. (0/−1) lies 2.16 eV above the valence-band top and 0.13 eV below the conduction-band bottom.", "Counting from the valence-band top, the study from r²SCAN's energies, in the same gap, has (+2/+1) at 1.09 eV; (+1/0) at 1.39 eV; (0/−1) at 2.02 eV.", "At a charge of +2, it has 4 P at 2.25 Å, where Al had 4 P at 2.37 Å. At a charge of +1, with one unpaired electron and 65% of the atoms' spin on three P, it has 4 P at 2.28 to 2.35 Å, where Al had 4 P at 2.37 Å. At a charge of 0, it has 3 P at 2.23 Å, where Al had 4 P at 2.37 Å (of which 1 P is now 3.45 Å away), and lies 1.2 Å off the site. At a charge of −1, with one unpaired electron and 62% of the atoms' spin on two P, it has 3 P at 2.24 to 2.36 Å, where Al had 4 P at 2.37 Å (of which 1 P is now 3.27 Å away), and lies 1.0 Å off the site.", "The charge +1 is stable by only 0.08 eV, which is within this method's error, so it may not be stable at all."]}, "run_times": {"this_property": ["Our DFT code, r²SCAN single point (8 atoms, 75 k-points): 3 s on 4 vCPUs (AMD EPYC 9R45).", "Our DFT code, HSE06 single point with band energies (8 atoms, 75 k-points, bands at 3 k-points): 34 s on 16 vCPUs (AMD EPYC).", "Our DFT code, r²SCAN single point with band energies (8 atoms, 147 k-points, bands at 4 k-points): 13 s on 4 vCPUs (Intel Xeon Platinum 8259CL).", "Our DFT code, r²SCAN DFPT Γ-point phonons, permittivity and Born charges with their ground state (8 atoms, 5×5×5 k-mesh, further k-points of its own for the field's response): 97 s on 4 vCPUs (Intel Xeon Platinum 8259CL).", "pydefect, finite-size charge corrections, 33 runs: 2 to 3 s each on 4 vCPUs (AMD EPYC), summing to 71 s.", "Its runs, timed or not, include those on the perfect crystal, and the semilocal search for the defect's structures."]}}